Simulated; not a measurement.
{"material": "amorphous SiO₂/largely crystalline HfO₂ with an oxide layer of 75% Sn and 25% Ti", "family": "dipole layers between amorphous silica and largely crystalline hafnia", "design": {"dopant": "Ti", "codopant": "Sn", "share": 75}, "added_cations_1e14_per_cm2": {"Sn": 5.44, "Ti": 1.81}, "method": "Learned potentials made this structure. NEP89 quenched the two films, and PET-MAD relaxed them, and then, with every mass set to 25 u, melted the middle of the stack at 5000 K, held it at 3200 K for 4.5 ps, cooled it to 1400 K in 9 ps and then to 100 K, and relaxed it. r²SCAN at 500 eV (PAW, Γ point, dipole correction) then relaxed it for up to 12 steps, towards 0.12 eV/Å. Atoms tagged 0 stayed where the potentials put them, and those tagged 2 moved as one body. The undoped stacks' and crystalline oxides' values were calculated beforehand in the DFT code, with the same PAW files. A threshold shift is the vacuum step of a blank, which is the same stack with a layer of HfO₂, less this stack's.", "check_against_measurements": "This method missed its check: for six elements, differences between mean shifts were 0.32 V off, where 0.25 was allowed and predicting no change gives 0.44. That supports a large change's direction, and not its size. The other quantities are unchecked. No measured shift was compared for Sn. Measured with Ti alone, in other stacks: about +0.25 V for 1 nm of its oxide (Maeng et al., Applied Physics Letters 96, 082905, 2010).", "limits": "There is no silicon channel, gate metal or fixed charge, and the layer was put at the interface by hand. The potentials have no explicit long-range electrostatics. PET-MAD's energies favour large dipoles more than r²SCAN's do, so it probably exaggerates differences between layers. The slab's free faces can set its gap. The melt's height is fixed by an assumed volume for each oxide, which the added thickness mostly repeats.", "note": "This is one small glass. Its step scatters from glass to glass by 0.6 to 1.2 V, depending on the layer, so only the mean of many is a prediction. A state's shares are as the DFT code divides it among the atoms, and another division would give other shares.", "zero_of_the_shifts": "The blank only adds HfO₂ to HfO₂, which should shift nothing, yet its vacuum step lies 0.26 ± 0.05 V from that of the stack with no layer, for an unknown cause. So the zero of these shifts is unsure by about that much, and those from the blank were mostly more negative than the measured ones. This layer's mean shift is negative from the blank and positive from the stack with no layer, so the calculation doesn't show which way it moves a threshold.", "threshold_shift_of_all_cells_V": {"mean": -0.177, "standard_error": 0.064, "cells": 120, "mean_from_the_stack_with_no_layer": 0.059}, "r2SCAN": {"vacuum_step_hafnia_less_silica_eV": -1.578, "slab_gap_eV": 3.241, "highest_filled_state_shares": {"Si": 0.0, "O": 0.95, "Hf": 0.05, "Ti": 0.0, "Sn": 0.0}, "lowest_empty_state_shares": {"Si": 0.03, "O": 0.44, "Hf": 0.03, "Ti": 0.26, "Sn": 0.25}, "threshold_shift_V": 0.206, "largest_force_left_eV_per_angstrom": 0.097, "dopants": {"Sn": {"effective_coordination_number": 5.36, "oxygen_bond_angstrom": 2.044, "share_of_its_oxygens_on_Si": 0.19, "share_of_its_oxygens_on_Hf": 0.81}, "Ti": {"effective_coordination_number": 4.78, "oxygen_bond_angstrom": 1.897, "share_of_its_oxygens_on_Si": 0.2, "share_of_its_oxygens_on_Hf": 0.7}}, "Si_O_Si_bridges": 42, "oxygens_on_one_Si": 12, "O_O_bonds": 0}, "structure_from_the_learned_potentials": {"cell_angstrom": [10.5, 10.5, 29.0], "elements": "Si Si Si O Si O Si O O O O Si Si Si Si O O Si O Si Si O O Si O Si O O Si O O Si O Si O Si Si O Si Si Si O O O O O O O O Si O O O O Si O O O O O O O O O O O O O O O O O O Hf Hf O O O O O O O O O Hf O O O O O O O O Hf O O O Hf O Hf O O Hf O Hf Hf Hf O O O Hf O O Hf Hf O O Hf O O Hf Hf O O O Hf Hf O O Hf Hf O Hf O O O O Hf Hf O O Hf O O Ti O O O O O O O O Sn Sn O Sn O O Sn O Ti O Sn Sn O O O", "tags": "101111000111011101011101101001101000010001110000010101001001000001010111211112112111222122212111221211221122222222112222112121111211212112121221111111111111111111111111", "positions_angstrom": [[4.371, 7.355, 10.372], [4.583, 10.281, 6.082], [3.751, 5.004, 11.998], [6.422, 6.277, 13.422], [9.314, 4.52, 13.627], [8.494, 3.933, 9.995], [7.96, 3.932, 8.468], [3.571, 0.845, 5.324], [2.392, 4.998, 7.586], [2.863, 9.982, 12.359], [5.756, 6.896, 9.631], [7.957, 3.266, 11.35], [2.43, 1.911, 5.841], [3.671, 10.382, 11.025], [5.094, 2.54, 10.526], [2.914, 0.544, 9.719], [4.439, 0.126, 7.685], [1.237, 3.498, 11.988], [9.932, 1.533, 7.341], [9.962, 1.382, 11.033], [10.011, 8.993, 11.793], [4.223, 6.548, 11.768], [4.771, 2.489, 8.863], [5.665, 1.731, 14.646], [6.651, 2.522, 10.862], [3.667, 1.329, 8.487], [3.146, 6.701, 9.585], [2.744, 3.464, 5.413], [8.448, 7.494, 6.639], [8.723, 6.543, 10.402], [0.47, 8.648, 16.249], [3.612, 7.319, 6.37], [1.913, 2.599, 13.128], [7.721, 10.218, 5.901], [0.664, 5.128, 5.721], [2.115, 6.365, 8.418], [6.062, 6.389, 8.108], [10.382, 0.072, 11.854], [2.249, 4.91, 5.962], [8.604, 1.15, 8.194], [9.87, 1.815, 5.737], [4.628, 3.965, 11.104], [10.375, 8.528, 10.284], [1.49, 0.351, 14.901], [9.361, 3.34, 5.4], [0.924, 1.578, 5.272], [7.606, 2.42, 8.009], [9.434, 7.773, 7.917], [8.337, 8.736, 5.599], [9.858, 7.245, 9.424], [4.711, 6.505, 7.248], [4.629, 1.184, 11.319], [7.852, 10.403, 7.514], [8.455, 8.655, 12.169], [9.651, 4.77, 6.143], [9.295, 4.494, 7.716], [0.646, 6.302, 9.102], [6.132, 10.405, 5.556], [3.072, 6.178, 5.313], [8.901, 2.143, 12.002], [4.128, 8.732, 5.783], [7.008, 7.414, 7.333], [8.808, 6.131, 5.809], [6.715, 4.896, 8.098], [2.352, 7.602, 7.379], [0.61, 5.782, 16.126], [8.712, 0.802, 5.158], [4.38, 8.967, 10.555], [2.51, 1.845, 7.468], [9.157, 0.938, 9.697], [3.965, 4.791, 13.584], [0.67, 2.465, 10.847], [8.65, 1.724, 23.769], [6.289, 5.543, 17.541], [3.03, 0.06, 19.637], [2.155, 8.624, 19.925], [4.467, 0.083, 18.154], [8.62, 3.474, 21.815], [8.974, 0.999, 16.008], [9.13, 6.103, 14.007], [0.965, 8.71, 23.842], [4.643, 8.794, 20.161], [8.672, 8.642, 14.956], [6.888, 4.409, 15.932], [4.774, 5.212, 22.299], [8.654, 8.716, 23.778], [8.617, 10.463, 21.823], [9.851, 7.077, 18.083], [5.894, 3.465, 22.002], [3.404, 1.716, 23.781], [8.623, 6.974, 21.813], [7.654, 6.716, 16.861], [0.65, 6.968, 22.013], [3.228, 3.38, 19.658], [1.012, 2.234, 16.574], [5.161, 7.106, 18.3], [3.406, 8.707, 23.769], [7.364, 6.965, 23.395], [9.404, 1.756, 20.094], [10.03, 5.22, 22.3], [2.43, 4.16, 15.852], [2.074, 1.753, 19.801], [7.358, 3.47, 23.395], [3.371, 6.946, 21.821], [3.581, 7.094, 19.632], [2.361, 2.321, 14.982], [10.03, 8.715, 22.312], [3.364, 10.469, 21.824], [3.365, 3.456, 21.815], [3.404, 5.203, 23.775], [10.031, 1.718, 22.307], [0.963, 1.718, 23.837], [0.961, 5.218, 23.833], [7.362, 10.467, 23.403], [7.544, 10.137, 15.342], [7.501, 8.514, 19.538], [0.642, 3.468, 22.016], [2.115, 10.463, 23.412], [6.215, 8.713, 23.827], [0.643, 10.465, 22.029], [8.723, 3.634, 19.626], [9.464, 7.155, 16.015], [6.209, 5.216, 23.824], [9.76, 10.024, 18.106], [8.651, 5.224, 23.766], [1.926, 9.149, 13.889], [5.892, 9.044, 18.437], [6.95, 0.372, 18.915], [9.835, 5.228, 20.21], [2.114, 6.959, 23.406], [8.692, 10.34, 19.712], [9.957, 8.628, 20.204], [4.773, 1.717, 22.305], [4.64, 1.751, 20.161], [6.211, 1.722, 23.828], [7.247, 3.014, 18.288], [4.47, 3.361, 18.045], [4.782, 8.711, 22.302], [0.819, 8.464, 18.426], [5.889, 10.466, 22.018], [1.8, 10.216, 17.951], [2.114, 3.464, 23.404], [5.896, 6.962, 22.004], [4.165, 5.227, 20.161], [0.841, 4.086, 17.1], [6.406, 0.479, 13.945], [5.963, 3.141, 13.94], [6.365, 9.283, 16.568], [1.726, 4.315, 18.581], [2.822, 7.665, 14.745], [8.027, 4.454, 12.498], [9.549, 3.739, 17.681], [0.065, 4.381, 12.654], [8.689, 6.906, 19.707], [8.007, 6.744, 12.323], [6.433, 1.675, 16.177], [2.733, 6.198, 16.034], [4.12, 1.516, 15.008], [7.399, 5.366, 19.326], [0.359, 0.279, 16.594], [2.431, 7.051, 17.889], [5.638, 4.962, 14.445], [4.752, 5.737, 15.98], [8.173, 2.893, 16.369], [5.621, 1.77, 18.287], [0.464, 8.315, 12.913], [9.332, 3.502, 14.834], [2.251, 4.644, 11.48]]}, "structure_after_r2SCAN": {"cell_angstrom": [10.5, 10.5, 29.0], "elements": "Si Si Si O Si O Si O O O O Si Si Si Si O O Si O Si Si O O Si O Si O O Si O O Si O Si O Si Si O Si Si Si O O O O O O O O Si O O O O Si O O O O O O O O O O O O O O O O O O Hf Hf O O O O O O O O O Hf O O O O O O O O Hf O O O Hf O Hf O O Hf O Hf Hf Hf O O O Hf O O Hf Hf O O Hf O O Hf Hf O O O Hf Hf O O Hf Hf O Hf O O O O Hf Hf O O Hf O O Ti O O O O O O O O Sn Sn O Sn O O Sn O Ti O Sn Sn O O O", "tags": "101111000111011101011101101001101000010001110000010101001001000001010111211112112111222122212111221211221122222222112222112121111211212112121221111111111111111111111111", "positions_angstrom": [[4.389, 7.417, 10.338], [4.583, 10.281, 6.082], [3.86, 5.031, 11.871], [6.498, 6.439, 13.251], [9.472, 4.675, 13.402], [8.497, 3.973, 9.982], [7.96, 3.932, 8.468], [3.571, 0.845, 5.324], [2.392, 4.998, 7.586], [2.911, 10.035, 12.35], [5.775, 6.932, 9.615], [7.996, 3.292, 11.34], [2.43, 1.911, 5.841], [3.7, 10.427, 11.02], [5.176, 2.553, 10.495], [2.918, 0.568, 9.724], [4.439, 0.126, 7.685], [1.304, 3.6, 11.75], [9.932, 1.533, 7.341], [10.034, 1.448, 10.956], [10.147, 9.082, 11.699], [4.265, 6.594, 11.722], [4.771, 2.489, 8.863], [5.86, 1.852, 14.39], [6.736, 2.459, 10.844], [3.667, 1.329, 8.487], [3.156, 6.763, 9.563], [2.744, 3.464, 5.413], [8.448, 7.494, 6.639], [8.768, 6.609, 10.352], [0.794, 8.841, 15.885], [3.612, 7.319, 6.37], [1.946, 2.73, 12.927], [7.721, 10.218, 5.901], [0.664, 5.128, 5.721], [2.115, 6.365, 8.418], [6.062, 6.389, 8.108], [10.527, 0.157, 11.767], [2.249, 4.91, 5.962], [8.604, 1.15, 8.194], [9.87, 1.815, 5.737], [4.82, 4.037, 11.017], [10.498, 8.574, 10.202], [1.698, 0.568, 14.693], [9.361, 3.34, 5.4], [0.924, 1.578, 5.272], [7.606, 2.42, 8.009], [9.434, 7.773, 7.917], [8.337, 8.736, 5.599], [9.917, 7.288, 9.394], [4.711, 6.505, 7.248], [4.648, 1.241, 11.314], [7.852, 10.403, 7.514], [8.567, 8.803, 12.034], [9.651, 4.77, 6.143], [9.295, 4.494, 7.716], [0.655, 6.284, 9.097], [6.132, 10.405, 5.556], [3.072, 6.178, 5.313], [9.02, 2.221, 11.971], [4.128, 8.732, 5.783], [7.008, 7.414, 7.333], [8.808, 6.131, 5.809], [6.715, 4.896, 8.098], [2.352, 7.602, 7.379], [0.845, 5.953, 15.858], [8.712, 0.802, 5.158], [4.419, 9.026, 10.521], [2.51, 1.845, 7.468], [9.15, 0.944, 9.696], [4.063, 4.774, 13.458], [0.702, 2.547, 10.651], [8.915, 1.947, 23.459], [6.522, 5.69, 17.301], [3.294, 0.263, 19.347], [2.418, 8.816, 19.635], [4.721, 0.286, 17.856], [8.884, 3.698, 21.504], [9.19, 1.204, 15.762], [9.282, 6.255, 13.798], [1.23, 8.933, 23.532], [4.897, 9.019, 19.853], [8.914, 8.833, 14.75], [7.093, 4.555, 15.653], [5.039, 5.435, 21.989], [8.918, 8.94, 23.468], [8.882, 10.687, 21.512], [10.109, 7.312, 17.782], [6.159, 3.689, 21.692], [3.669, 1.94, 23.471], [8.887, 7.198, 21.503], [7.921, 6.811, 16.596], [0.914, 7.192, 21.703], [3.491, 3.602, 19.356], [1.246, 2.437, 16.361], [5.445, 7.305, 18.02], [3.67, 8.931, 23.459], [7.628, 7.189, 23.085], [9.656, 1.968, 19.774], [10.295, 5.444, 21.99], [2.652, 4.302, 15.656], [2.361, 1.963, 19.504], [7.623, 3.693, 23.085], [3.635, 7.169, 21.511], [3.857, 7.298, 19.333], [2.573, 2.491, 14.727], [10.295, 8.938, 22.002], [3.629, 10.692, 21.514], [3.63, 3.68, 21.505], [3.668, 5.426, 23.465], [10.295, 1.941, 21.997], [1.228, 1.942, 23.527], [1.225, 5.441, 23.523], [7.626, 10.691, 23.093], [7.771, 10.323, 15.088], [7.765, 8.73, 19.237], [0.907, 3.691, 21.706], [2.379, 10.687, 23.102], [6.479, 8.936, 23.516], [0.908, 10.688, 21.719], [8.958, 3.856, 19.346], [9.69, 7.311, 15.736], [6.474, 5.44, 23.514], [9.994, 10.176, 17.78], [8.915, 5.448, 23.456], [1.973, 9.193, 13.884], [6.149, 9.25, 18.147], [7.226, 0.587, 18.579], [10.09, 5.443, 19.893], [2.378, 7.183, 23.096], [8.952, 10.558, 19.401], [10.223, 8.851, 19.896], [5.038, 1.94, 21.995], [4.921, 1.971, 19.853], [6.476, 1.946, 23.518], [7.458, 3.26, 18.013], [4.726, 3.571, 17.739], [5.046, 8.935, 21.992], [1.111, 8.659, 18.126], [6.154, 10.69, 21.708], [2.038, 10.429, 17.684], [2.379, 3.687, 23.094], [6.16, 7.185, 21.694], [4.454, 5.436, 19.848], [1.07, 4.282, 16.866], [6.603, 0.605, 13.689], [6.156, 3.259, 13.688], [6.596, 9.423, 16.271], [1.983, 4.55, 18.338], [3.086, 7.736, 14.497], [8.108, 4.532, 12.43], [9.768, 3.94, 17.409], [0.166, 4.571, 12.358], [8.946, 7.121, 19.4], [8.079, 6.908, 12.2], [6.657, 1.832, 15.91], [2.966, 6.31, 15.787], [4.321, 1.667, 14.765], [7.635, 5.59, 19.09], [0.585, 0.513, 16.349], [2.694, 7.239, 17.605], [5.8, 5.057, 14.239], [4.967, 5.851, 15.777], [8.397, 3.078, 16.108], [5.864, 1.97, 17.979], [0.57, 8.362, 12.815], [9.607, 3.694, 14.636], [2.406, 4.658, 11.243]]}, "run_times": ["melt and quench of 2 cells with the learned potential PET-MAD, 64 runs (168 atoms): 2,033 to 5,583 s each on 4 vCPUs (AMD EPYC, Intel Xeon).", "r²SCAN relaxation, 127 runs (168 atoms): 109 to 1,089 s each on 16 vCPUs (AMD EPYC, Intel Xeon).", "HSE06 single point, 3 runs (168 atoms): 490 to 1,494 s each on 16 vCPUs (AMD EPYC, Intel Xeon)."]}